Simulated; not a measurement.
{"formula": "Na3SnAs3", "space_group": "Cm", "property": "band gap", "method": {"name": "HSE06, without phonons or spin–orbit coupling, but for the values that name the coupling", "program": "dft", "known_error": "In our tests HSE06 closed several narrow gaps, of up to 0.3 eV, and an optical one of 0.75 eV. A zero can also be false where the real crystal has a lower symmetry."}, "caution": "The crystal's structure or ground state is in some doubt; see the notes after the results.", "values": {"band_gap_eV": 0.0, "band_gap_with_spin_orbit_eV": 0.0}, "structure": {"cell": {"a": 15.422, "b": 3.804, "c": 6.042, "beta": 94.72}, "sites": [["Na", "2a", 0, 0, 0], ["Na", "2a", 0.2814, 0, 0.7578], ["Na", "2a", 0.576, 0, 0.5151], ["Sn", "2a", 0.1999, 0, 0.2634], ["As", "2a", 0.3761, 0, 0.2459], ["As", "2a", 0.6547, 0, 0.9754], ["As", "2a", 0.9176, 0, 0.503]], "relaxed_in": "r²SCAN+rVV10", "starting_structure": "a guess, made by putting other elements into a structure that a learned potential had relaxed, and scaling its cell"}, "ground_state": {"method": "r²SCAN+rVV10", "program": "dft", "energy_above_hull_meV_per_atom": 49, "band_gap_eV": 0.0, "band_gap_with_spin_orbit_eV": 0.0, "magnetic_order": "none"}, "notes_on_the_results": {"notes": ["The bands touch, cross or nearly do, so any gap is under 0.05 eV.", "The band edges aren't followed once the gap has closed, so how far the bands overlap or have crossed is unknown.", "When HSE06 is made self-consistent with spin–orbit coupling, any gap is still under 0.05 eV.", "The remaining notes are on the crystal's structure and ground state.", "The ground state's bands, in r²SCAN+rVV10, touch or overlap only slightly, and that functional can close a real gap."]}, "run_times": {"this_property": ["HSE06 single point with band energies (7 atoms, 135 k-points, bands at 11 k-points): 43 s on 16 vCPUs (Intel Xeon).", "HSE06+SOC single point with band energies (7 atoms, 135 k-points, bands at 3 k-points): 3.1 min on 16 vCPUs (AMD EPYC).", "Together these used 62 vCPU-minutes."]}}